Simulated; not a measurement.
{"formula": "Y4Ag3In", "space_group": "R-3m", "property": "orbital make-up of the electronic states", "method": {"name": "r²SCAN, with Löwdin's projections of the states", "program": "our DFT code", "known_error": "In our tests on 61 crystals, our DFT code and VASP agreed within 0.05 eV on a centre and 1 point on a share nine times in ten, but another choice of orbitals often changes a share by 10 to 60% of itself, and typically moves a centre by 0.1 eV, or by 0.3 for an early metal's d and 0.7 for a metal's p."}, "notes": ["Our DFT code projects the states on free atoms' orbitals, made orthogonal by Löwdin's method, and our own script averages over energy, so counts and shares are approximate.", "A shell's centre is the mean energy of the middle 80% of its filled states, over all its element's atoms, and its marks are the means around their 10% and 90% points. Its count includes its share of the bonds, so a formally empty shell has one too.", "Energies are from the Fermi level, and states are counted down to −12 eV, or −17 for Y 4d, In 5s and In 5p. A shell may have gaps between its marks, so its centre is a mean and needn't be a level. Weight in a distant band can pull a mark far out, and the centre too.", "Densities of states are of both spins, and are converged to about 5%, except beside narrow peaks and in dips. Those at the Fermi level are averaged over about 0.1 eV, so beside a steep edge they take in its tail.", "The rest of the states lies in shells that aren't named, such as most elements' outer s, or in no orbital, as between the atoms. Most metals' empty p shells aren't projected on, so their neighbours' counts and shares take in part of that weight.", "The d shell of Y is wide enough to take in part of the neighbours' states, so its weight in the filled states and at the Fermi level can be too high.", "These states are calculated without spin–orbit coupling, which would split In 5p."], "structure": {"cell": {"a": 5.183, "c": 25.375}, "sites": [["Y", "6c", 0, 0, 0.1217], ["Y", "6c", 0, 0, 0.372], ["Ag", "3a", 0, 0, 0], ["Ag", "6c", 0, 0, 0.2478], ["In", "3b", 0, 0, 0.5]], "relaxed_in": "r²SCAN", "starting_structure": "a calculated one from the Alexandria database"}, "values": {"filled_shells": {"Y 4d": {"electrons_per_atom": 2.1, "centre_eV": -1.94, "lower_mark_eV": -5.3, "upper_mark_eV": -0.2}, "Ag 4d": {"electrons_per_atom": 9.7, "centre_eV": -5.18, "lower_mark_eV": -5.5, "upper_mark_eV": -4.7}, "In 5s": {"electrons_per_atom": 1.2, "centre_eV": -5.87, "lower_mark_eV": -6.9, "upper_mark_eV": -3.3}, "In 5p": {"electrons_per_atom": 2.7, "centre_eV": -1.91, "lower_mark_eV": -4.4, "upper_mark_eV": -0.6}}, "states_at_the_fermi_level_per_eV_per_atom": 0.72, "mean_states_per_eV_per_atom_in_ranges_from_the_fermi_level": {"−1.5 to 0 eV": 0.61, "−0.3 to 0 eV": 0.65, "0 to 0.3 eV": 0.76, "0 to 1.5 eV": 0.86}, "shares_at_the_fermi_level_percent": {"Y 4d": 65, "In 5p": 9, "Ag 4d": 4, "the rest": 21}, "states_at_the_fermi_level_per_eV_per_atom_of_its_element": {"Y 4d": 0.94, "Ag 4d": 0.068, "In 5s": 0.021, "In 5p": 0.53}}, "ground_state": {"method": "r²SCAN", "program": "our DFT code", "energy_above_hull_meV_per_atom": 7, "magnetic_order": "none"}, "notes_on_the_results": {"notes": ["Within 1.5 eV of the Fermi level the density of states, per eV and atom and averaged over about 0.1 eV, is highest (1.53) at +0.50 eV. It stays above half of that from +0.18 to +0.68 eV. Within 1.5 eV of the Fermi level it is lowest (0.16) at +0.85 eV."]}, "run_times": {"this_property": ["Our DFT code, r²SCAN single point with density of states (8 atoms, 8×8×8 k-mesh, 15×15×15 k-mesh for the density of states): 31 s on 16 vCPUs (AMD EPYC)."]}}